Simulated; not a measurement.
{"formula": "BiScO4", "space_group": "Cmmm", "property": "lattice thermal conductivity", "of": {"temperature_K": 300}, "method": {"name": "the phonons' Boltzmann equation with three-phonon, four-phonon and isotope scattering, and wave-like tunnelling between branches, on forces from r²SCAN", "program": "The DFT code, phono3py 4.13 and FourPhonon 1.3, with our own scripts for the force constants", "known_error": "In our test of r²SCAN near 300 K on 44 crystals that are bonded in three dimensions, it lay typically 13% above single crystals' measured values and 50% above polycrystals', and one in ten was off by a factor of 2."}, "notes": ["The crystal is taken as perfectly ordered, and any mixing of its elements on one kind of site, as in a solid solution, would usually lower the conductivity, and greatly if their masses differ widely.", "The conductivity is a mean over directions, for the perfect lattice as it is at 0 K, whether or not that survives to this temperature.", "The force constants were fitted to the forces in 156 randomly displaced supercells, with Born charges found by perturbation theory with r²SCAN.", "The strongest bonds set the cubic forces' share, which says little of a loosely held atom.", "The carriers' medians are weighted by the heat that each mode carries, and that of the free path needn't be the product of the other two. These medians follow whichever modes still carry the heat, so more scattering can raise them.", "The carriers' speed along a direction is only its part that way, and the figures that name no direction are of the mean.", "Branches are counted from the lowest at each wavevector.", "The phonons' mesh has 2,142 wavevectors, and a listed mode's share of the heat is that of all its equivalent wavevectors together. The modes nearest Γ also stand for the longer waves that the mesh misses, so their shares, and those of the lowest frequencies, depend on the mesh.", "Tunnelling between branches is in the conductivity, and is left out of the shares of the heat and of the medians.", "The grains' walls are taken to scatter every phonon. The values by axis within one grain have the bulk crystal's tunnelling.", "An element's sites are numbered in the order in which the structure lists them.", "Wavevectors q are in the reciprocal axes of the conventional cell.", "The vibrations are calculated without spin–orbit coupling, which can shift them with such heavy atoms."], "structure": {"cell": {"a": 6.735, "b": 6.992, "c": 3.282}, "sites": [["Bi", "2a", 0, 0, 0], ["Sc", "2c", 0.5, 0, 0.5], ["O", "4g", 0.3059, 0, 0], ["O", "4j", 0, 0.1952, 0.5]], "relaxed_in": "r²SCAN", "starting_structure": "a calculated one from the Alexandria database"}, "values": {"conductivity_W_per_m_K": 23, "conductivity_by_axis_W_per_m_K": {"a": 21, "b": 15, "c": 32}, "isotopically_pure_conductivity_W_per_m_K": 23, "conductivity_in_100_nm_grains_W_per_m_K": 13, "conductivity_by_axis_within_one_100_nm_grain_W_per_m_K": {"a": 10, "b": 8.9, "c": 20}, "frequency_below_which_heat_is_carried_in_100_nm_grains_cm-1": {"50%": 111, "90%": 277}, "percent_of_heat_by_the_lowest_three_branches_in_100_nm_grains": 65, "lattice_thermal_diffusivity_mm2_per_s": 9.1, "isochoric_heat_capacity_MJ_per_m3_K": 2.51, "heat_carriers": {"median_free_path_nm": 56, "median_speed_km_per_s": 3.3, "median_lifetime_ps": 17, "percent_of_heat_capacity_that_carries_half_the_heat": 2.0}, "heat_carriers_along_the_best_direction": {"median_speed_km_per_s": 3.0, "median_lifetime_ps": 12, "percent_of_heat_capacity_that_carries_half_the_heat": 1.9}, "heat_carriers_along_the_worst_direction": {"median_speed_km_per_s": 2.3, "median_lifetime_ps": 17, "percent_of_heat_capacity_that_carries_half_the_heat": 0.88}, "frequency_below_which_heat_is_carried_cm-1": {"50%": 81, "90%": 231}, "percent_of_heat_by_frequency_cm-1": {"0 to 50": 29, "50 to 100": 34, "100 to 150": 14, "150 to 200": 9, "200 to 250": 5, "250 to 300": 4, "over 300": 5}, "percent_of_heat_by_branch": {"1": 29, "2": 25, "3": 25, "4": 4, "5": 5, "6": 2, "7 to 18": 10}, "modes_that_carry_the_most_heat": [{"branch": 3, "at": "q = (0, 0, 1/17)", "equivalent_wavevectors": 2, "frequency_cm-1": 42, "speed_km_per_s": 6.9, "lifetime_ps": 130, "percent_of_heat": 2.4}, {"branch": 1, "at": "q = (1/9, 0, 0)", "equivalent_wavevectors": 2, "frequency_cm-1": 12, "speed_km_per_s": 2.2, "lifetime_ps": 1300, "percent_of_heat": 2.2}, {"branch": 1, "at": "q = (0, 0, 1/17)", "equivalent_wavevectors": 2, "frequency_cm-1": 18, "speed_km_per_s": 3.0, "lifetime_ps": 450, "percent_of_heat": 1.6}, {"branch": 1, "at": "q = (1/9, 0, 1/17)", "equivalent_wavevectors": 4, "frequency_cm-1": 22, "speed_km_per_s": 2.8, "lifetime_ps": 310, "percent_of_heat": 1.6}, {"branch": 3, "at": "q = (1/9, 1/7, 1/17)", "equivalent_wavevectors": 8, "frequency_cm-1": 63, "speed_km_per_s": 5.8, "lifetime_ps": 35, "percent_of_heat": 1.5}, {"branch": 2, "at": "q = (0, 1/7, 0)", "equivalent_wavevectors": 2, "frequency_cm-1": 22, "speed_km_per_s": 3.1, "lifetime_ps": 320, "percent_of_heat": 1.4}, {"branch": 2, "at": "q = (1/9, 0, 0)", "equivalent_wavevectors": 2, "frequency_cm-1": 20, "speed_km_per_s": 3.6, "lifetime_ps": 320, "percent_of_heat": 1.4}, {"branch": 1, "at": "q = (1/9, 1/7, 0)", "equivalent_wavevectors": 4, "frequency_cm-1": 29, "speed_km_per_s": 3.2, "lifetime_ps": 170, "percent_of_heat": 1.3}], "heat_capacity_weighted_anharmonic_linewidth_percent_of_frequency": 1.3, "cubic_forces_at_classical_thermal_displacements_percent_of_harmonic": 15, "four_phonon_percent_of_heat_carrying_phonons_scattering": 4, "tunnelling_percent_of_conductivity": 1}, "ground_state": {"method": "r²SCAN", "program": "dft", "energy_above_hull_meV_per_atom": 22, "magnetic_order": "none"}, "notes_on_the_results": {"notes": ["The conductivity would be 4% higher without four-phonon scattering, and unchanged in the relaxation-time approximation.", "Our own correction for the longest sound waves, which phono3py's mesh samples poorly, gives 10% of the conductivity.", "By the fitted force constants, the lowest optical mode at Γ is 102 cm⁻¹, with 100% of its kinetic energy on O (51% on O2 and 49% on O1); and the lowest mode of the waves that double the cell, at q = (1, 0, 1/2), is 60 cm⁻¹, moving the atoms mostly along b, with 85% of its kinetic energy on Bi and 15% on O.", "A separate calculation of its harmonic spectrum, by frozen waves, found no imaginary mode at its own wavevectors.", "The remaining notes are on the crystal's structure and ground state.", "At its size, the gap in r²SCAN is typically 20 to 40% too narrow, by our tests, and can be under half the real one."]}, "run_times": {"this_property": ["Drawing of randomly displaced supercells: 1 s on 4 vCPUs (AMD EPYC).", "r²SCAN single point, 158 runs: from 9 s (18 atoms, 3×3×3 k-mesh) to 29 s (30 atoms, 20 k-points) on 4 vCPUs (AMD EPYC), summing to 44 min.", "r²SCAN single point, 2 runs (30 atoms, 36 k-points): 10 s each on 16 vCPUs (AMD EPYC).", "r²SCAN DFPT permittivity and Born charges with their ground state (6 atoms, 512 k-points, further k-points of its own for the field's response): 32 s on 16 vCPUs (AMD EPYC).", "phono3py and FourPhonon, phonon Boltzmann transport with three-phonon scattering and randomly sampled four-phonon processes, after a fit of force constants to given forces (6 atoms, 2,142 three-phonon q-points): 4.7 min on 16 vCPUs (AMD EPYC).", "Together these used 4.5 vCPU-hours."]}}